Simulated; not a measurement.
{"formula": "Cs6OCl4", "space_group": "R-3c", "property": "phonon spectrum", "method": {"name": "harmonic phonons by finite displacements in r²SCAN+rVV10", "program": "The DFT code for the forces and phonopy 4.13 for the interpolation, with our own scripts for the force constants and sums", "known_error": "In our tests of r²SCAN on insulators without moments, the highest optical frequency at Γ, without any longitudinal shift, was typically 1.3% from the measured one (91 crystals) and the entropy at 298 K 1.2% (62), with nine in ten within about 6 and 4%, but one soft polar mode was 30% too low."}, "notes": ["The force constants are from frozen waves at 4 distinct wavevectors, on a superlattice that is at least 18 Å across.", "The LO–TO splitting is from Born charges and ε∞ found by perturbation theory with r²SCAN.", "The optical frequencies at Γ are without the shift of the longitudinal modes.", "The sums over the modes are given whether or not the crystal survives to each temperature, and leave out anharmonicity and thermal expansion.", "An instability between the calculated wavevectors could be missed, as could a weak one to a uniform strain.", "The Debye temperature is that of a Debye spectrum with the same mean frequency, and can lie far from the usual one, which rests on the sound waves.", "The dispersion's lines are in the reciprocal axes of the conventional cell, and run from Γ up to the wave that doubles the primitive cell. A point with * is interpolated, which is least sure for the lowest branches, and can make a real mode imaginary. At ζ = 0 the longitudinal modes have their shift for that direction.", "Wavevectors q are in the reciprocal axes of the conventional cell.", "The remaining notes are on the crystal's structure and ground state.", "The gap in r²SCAN+rVV10 is typically 20 to 30% too narrow, by our tests."], "structure": {"cell": {"a": 13.091, "c": 16.623}, "sites": [["Cs", "36f", 0.0334, 0.1907, 0.4008], ["O", "6b", 0, 0, 0], ["Cl", "6a", 0, 0, 0.25], ["Cl", "18e", 0.3834, 0, 0.25]], "relaxed_in": "r²SCAN+rVV10", "starting_structure": "a measured one from the Crystallography Open Database"}, "values": {"has_imaginary_modes": false, "highest_frequency_cm-1": 263, "optical_frequencies_at_gamma_cm-1": [19, 19, 41, 41, 43, 43, 43, 44, 47, 47, 49, 49, 50, 50, 55, 55, 56, 56, 59, 59, 63, 63, 64, 64, 64, 69, 69, 74, 75, 75, 85, 90, 90, 90, 91, 94, 94, 95, 96, 96, 98, 100, 100, 101, 101, 106, 106, 124, 124, 128, 128, 128, 128, 128, 138, 153, 163, 218, 218, 219, 230, 230, 230], "highest_longitudinal_frequency_at_gamma_cm-1": 263, "frequencies_at_zone_boundary_cm-1": {"q = (1/2, 0, 1/2)": [22, 22, 23, 23, 37, 37, 39, 39, 40, 40, 42, 42, 45, 45, 49, 49, 53, 53, 55, 55, 59, 59, 60, 60, 61, 61, 66, 66, 70, 70, 73, 73, 78, 78, 90, 90, 92, 92, 93, 93, 97, 97, 98, 98, 100, 100, 104, 104, 110, 110, 113, 113, 128, 128, 128, 128, 139, 139, 163, 163, 224, 224, 224, 224, 251, 251], "q = (0, 1/2, 1)": [23, 27, 28, 32, 33, 35, 36, 38, 39, 43, 45, 46, 47, 48, 48, 49, 50, 51, 52, 53, 53, 55, 59, 62, 65, 66, 68, 68, 68, 71, 71, 74, 74, 76, 91, 91, 92, 92, 92, 93, 93, 96, 98, 99, 100, 102, 103, 103, 106, 108, 112, 112, 128, 128, 128, 128, 136, 147, 153, 168, 219, 222, 227, 232, 256, 257], "q = (0, 0, 3/2)": [29, 29, 29, 29, 35, 35, 36, 36, 36, 36, 37, 37, 48, 48, 48, 48, 52, 52, 54, 54, 54, 54, 67, 67, 67, 67, 68, 68, 70, 70, 70, 70, 75, 75, 88, 88, 92, 92, 92, 92, 98, 98, 98, 98, 98, 98, 103, 103, 108, 108, 108, 108, 128, 128, 128, 128, 138, 138, 159, 159, 239, 239, 239, 239, 241, 241]}, "dispersion_cm-1": {"(ζ, 0, 0)": {"ζ = 0": [0, 0, 0, 19, 19, 41, 41, 43, 43, 43, 44, 47, 48, 49, 49, 50, 50, 55, 55, 56, 56, 59, 59, 63, 64, 64, 64, 64, 69, 69, 74, 75, 76, 85, 90, 90, 91, 93, 94, 94, 95, 96, 98, 100, 100, 101, 101, 103, 106, 107, 124, 124, 127, 128, 128, 128, 138, 148, 153, 163, 218, 219, 227, 230, 230, 263], "ζ = 3/4*": [26, 27, 28, 30, 33, 36, 36, 37, 38, 42, 42, 43, 46, 47, 48, 49, 52, 52, 54, 55, 56, 57, 58, 60, 66, 66, 66, 69, 69, 71, 72, 74, 74, 76, 90, 91, 91, 92, 92, 93, 95, 98, 98, 99, 99, 100, 102, 105, 107, 107, 112, 112, 127, 128, 128, 128, 135, 145, 153, 167, 223, 229, 233, 233, 251, 251], "ζ = 3/2": [23, 27, 28, 32, 33, 35, 36, 38, 39, 43, 45, 46, 47, 48, 48, 49, 50, 51, 52, 53, 53, 55, 59, 62, 65, 66, 68, 68, 68, 71, 71, 74, 74, 76, 91, 91, 92, 92, 92, 93, 93, 96, 98, 99, 100, 102, 103, 103, 106, 108, 112, 112, 128, 128, 128, 128, 136, 147, 153, 168, 219, 222, 227, 232, 256, 257]}, "(ζ, ζ, 0)": {"ζ = 0": [0, 0, 0, 19, 19, 41, 41, 43, 43, 43, 44, 47, 48, 49, 49, 50, 50, 55, 55, 56, 56, 59, 59, 63, 64, 64, 64, 64, 69, 69, 74, 75, 76, 85, 90, 90, 91, 93, 94, 94, 95, 96, 98, 100, 100, 101, 101, 103, 106, 107, 124, 124, 127, 128, 128, 128, 138, 148, 153, 163, 218, 219, 227, 230, 230, 263], "ζ = 1/3*": [21, 22, 25, 32, 33, 34, 37, 39, 40, 42, 44, 45, 46, 46, 47, 50, 51, 52, 53, 55, 55, 57, 59, 62, 63, 65, 66, 67, 69, 71, 73, 74, 76, 79, 90, 91, 91, 93, 93, 93, 94, 97, 98, 99, 100, 102, 102, 106, 106, 108, 112, 114, 128, 128, 128, 128, 137, 147, 153, 166, 222, 224, 224, 229, 249, 258], "ζ = 1/2": [23, 27, 28, 32, 33, 35, 36, 38, 39, 43, 45, 46, 47, 48, 48, 49, 50, 51, 52, 53, 53, 55, 59, 62, 65, 66, 68, 68, 68, 71, 71, 74, 74, 76, 91, 91, 92, 92, 92, 93, 93, 96, 98, 99, 100, 102, 103, 103, 106, 108, 112, 112, 128, 128, 128, 128, 136, 147, 153, 168, 219, 222, 227, 232, 256, 257]}, "(0, 0, ζ)": {"ζ = 0": [0, 0, 0, 19, 19, 41, 41, 43, 43, 43, 44, 47, 47, 49, 49, 50, 50, 55, 55, 56, 56, 59, 59, 63, 63, 64, 64, 66, 69, 69, 74, 75, 75, 85, 90, 90, 90, 91, 94, 94, 95, 96, 96, 98, 100, 101, 101, 106, 106, 109, 124, 124, 128, 128, 128, 128, 132, 138, 163, 173, 218, 218, 230, 230, 230, 262], "ζ = 3/4*": [21, 21, 30, 30, 37, 37, 38, 38, 38, 38, 42, 42, 47, 47, 48, 52, 52, 52, 55, 55, 56, 56, 59, 63, 63, 66, 66, 67, 69, 69, 74, 74, 74, 76, 90, 91, 91, 91, 94, 94, 94, 97, 97, 97, 100, 100, 101, 106, 106, 108, 115, 115, 128, 128, 128, 128, 133, 143, 156, 169, 224, 224, 229, 240, 240, 256], "ζ = 3/2": [29, 29, 29, 29, 35, 35, 36, 36, 36, 36, 37, 37, 48, 48, 48, 48, 52, 52, 54, 54, 54, 54, 67, 67, 67, 67, 68, 68, 70, 70, 70, 70, 75, 75, 88, 88, 92, 92, 92, 92, 98, 98, 98, 98, 98, 98, 103, 103, 108, 108, 108, 108, 128, 128, 128, 128, 138, 138, 159, 159, 239, 239, 239, 239, 241, 241]}}, "density_of_states": {"bin_width_cm-1": 20, "percent_of_modes": [1, 12, 22, 16, 17, 11, 8, 2, 2, 0, 0, 6, 3, 0]}, "mean_frequency_cm-1": 92, "mean_frequency_by_element_cm-1": {"Cs": 60, "O": 223, "Cl": 107}, "debye_temperature_of_the_mean_frequency_K": 176, "widest_gap_cm-1": 45, "branch_groups": [{"branches": 60, "range_cm-1": [0, 173], "kinetic_energy_percent": {"Cs": 60, "Cl": 39}}, {"branches": 6, "range_cm-1": [218, 263], "kinetic_energy_percent": {"O": 92}}], "zero_point_energy_meV_per_atom": 17.1, "vibrational_free_energy_meV_per_atom": {"50 K": 15, "100 K": 5, "200 K": -29, "298 K": -75, "600 K": -261, "1000 K": -568}, "vibrational_entropy_J_per_K_mol_atoms": {"50 K": 11.7, "100 K": 24.5, "200 K": 40.2, "298 K": 49.9, "600 K": 67.1, "1000 K": 79.8}, "isochoric_heat_capacity_J_per_K_mol_atoms": {"50 K": 15.3, "100 K": 21.1, "200 K": 23.8, "298 K": 24.4, "600 K": 24.8, "1000 K": 24.9}, "isochoric_specific_heat_at_298_K_J_per_g_K": 0.281, "mean_on_site_force_constant_N_per_m": {"Cs": 33, "O": 49, "Cl": 26}, "rms_displacement_along_one_axis_at_298_K_Å": {"Cs": 0.167, "O": 0.15, "Cl": 0.186}, "rms_displacement_along_one_axis_at_0_K_Å": {"Cs": 0.051, "O": 0.074, "Cl": 0.072}, "rms_displacement_by_axis_at_298_K_Å": {"Cs": {"c": 0.166, "perpendicular to c": 0.168}, "O": {"c": 0.146, "perpendicular to c": 0.152}, "Cl": {"c": 0.177, "perpendicular to c": 0.19}}}, "ground_state": {"method": "r²SCAN+rVV10", "program": "dft", "energy_above_hull_meV_per_atom": 7, "magnetic_order": "none"}, "notes_on_the_results": {"notes": ["The zone's boundary is listed only where a wave doubles the cell. The softest mode there has 81% of its kinetic energy on Cs and 17% on Cl. Cl moves furthest."]}, "run_times": {"this_property": ["r²SCAN+rVV10 single point (22 atoms, 32 k-points): 31 s on 4 vCPUs (AMD EPYC).", "r²SCAN+rVV10 single point, 56 runs: from 18 s (22 atoms, 32 k-points) to 49 s (44 atoms, 16 k-points) on 16 vCPUs (AMD EPYC), summing to 29 min.", "r²SCAN DFPT permittivity and Born charges with their ground state (22 atoms, 3×3×3 k-mesh, further k-points of its own for the field's response): 26 s on 16 vCPUs (AMD EPYC).", "phonopy, phonon spectrum and thermal properties from given force constants (22 atoms): 3 s on 4 vCPUs (AMD EPYC).", "phonopy, phonon density of states from given force constants (22 atoms): 2 s on 4 vCPUs (AMD EPYC).", "phonopy, phonon dispersion from given force constants (22 atoms): 2 s on 4 vCPUs (AMD EPYC).", "Together these used 8.0 vCPU-hours."]}}